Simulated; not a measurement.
{"formula": "CaMn2Sb2", "space_group": "P-3m1", "property": "Bader charges", "method": {"name": "r²SCAN+rVV10, with Bader's analysis of the density", "program": "our DFT code", "known_error": "In our tests on over 100 crystals, our DFT code's and VASP's mean charges of an element differed by 0.01 e in the median, and by about 0.3 e at most, in perchlorates, where our DFT code's match a calculation with all the electrons."}, "notes": ["A Bader charge is not an oxidation state: in a salt it's usually smaller, and in an alloy it also counts how the atoms share the space.", "Our own script averages the atoms' charges, and gives any maximum of the density on a bond between two like atoms of a non-metal or metalloid to those atoms.", "The values leave out spin–orbit coupling.", "The remaining notes are on the crystal's structure and ground state.", "A non-collinear magnetic order, of which none was calculated, may be lower.", "Without a U, the gap in r²SCAN+rVV10 of a compound with moments on an open d shell can be several times too narrow.", "With spin–orbit coupling a gap in r²SCAN+rVV10 is usually too narrow, so it needn't be nearer the real one than the gap without.", "r²SCAN+rVV10 can choose the wrong magnetic order, or give one to a crystal that really has none."], "structure": {"cell": {"a": 4.499, "c": 7.406}, "sites": [["Ca", "1a", 0, 0, 0], ["Mn", "2d", "1/3", "2/3", 0.3807], ["Sb", "2d", "1/3", "2/3", 0.7467]], "relaxed_in": "r²SCAN+rVV10", "starting_structure": "a calculated one from the Materials Project"}, "values": {"mean_charges_e": {"Ca": 1.43, "Mn": 0.73, "Sb": -1.45}, "mean_basin_volumes_Å3": {"Ca": 14.9, "Mn": 16.7, "Sb": 40.7}}, "ground_state": {"method": "r²SCAN+rVV10", "program": "our DFT code", "energy_above_hull_meV_per_atom": 0, "magnetic_order": "antiferromagnetic"}, "run_times": {"this_property": ["Our DFT code, r²SCAN+rVV10 single point with Bader charges (5 atoms, 384 k-points, spin-polarised): 28 s on 4 vCPUs (AMD EPYC)."]}}